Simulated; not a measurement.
{"formula": "Y2CrZnC", "space_group": "P4/mmm", "property": "magnetocrystalline anisotropy and orbital moments", "method": {"name": "r²SCAN with spin–orbit coupling, in the projected form, by second variation, summed by tetrahedra", "program": "dft", "known_error": "On 20 ferromagnetic metals in our tests, given their measured structures and orders, it had the measured easy direction for 16 and the anisotropy constant within a factor of two for 10, but another order can reverse its sign. r²SCAN has no unique form for spins that can tilt. On 60 random magnets with small cells, in the DFT code but with smearing, older PAW data and coarser k-meshes, the spin–orbit part in its multicollinear form, which we trust less, differed from the projected form's by a median of 21%, and had the other sign for 6. In the projected form, second variation came within 10% of self-consistent runs for 56 of the 58 of those that had both."}, "notes": ["The anisotropy is for 0 K, and includes the dipolar energy. We haven't tested the orbital moments against measurements.", "The remaining notes are on the crystal's structure and ground state.", "r²SCAN puts the magnetic metals Cr, Fe and Co too low in energy beside many of their compounds, so one that has been made can seem unstable, most of all where that element is among its competing phases.", "r²SCAN can give a metal moments that are too large, or that the real one lacks, and can choose the wrong order."], "structure": {"cell": {"a": 4.991, "c": 3.889}, "sites": [["Y", "2e", 0, 0.5, 0.5], ["Cr", "1a", 0, 0, 0], ["Zn", "1c", 0.5, 0.5, 0], ["C", "1b", 0, 0, 0.5]], "relaxed_in": "r²SCAN", "starting_structure": "a calculated one from the Alexandria database"}, "values": {"anisotropy_constant_MJ_per_m3": -0.27, "anisotropy_energy_meV_per_magnetic_atom": -0.16, "easy_plane_at_right_angles_to": "c", "direction_is_clear_of_the_k_point_error": true, "field_that_turns_it_out_of_the_plane_T": 2.3, "spin_magnetisation_T": 0.29, "orbital_moments_μB": {"spins along c": {"Cr": -0.015, "Zn": -0.002}, "spins along a": {"Cr": -0.019, "Zn": -0.001}}}, "ground_state": {"method": "r²SCAN", "program": "dft", "energy_above_hull_meV_per_atom": 18, "magnetic_order": "ferromagnetic"}, "notes_on_the_results": {"notes": ["Spin–orbit coupling is added to the collinear state by second variation. In r²SCAN the spin moments within atomic spheres are Y −0.04, Cr 2.31, Zn −0.16, C −0.24 μB.", "The spins lie in the plane at right angles to c. Along c they cost 0.161 meV per magnetic atom more, so K = −0.267 MJ/m³, to within about 0.001 from the k-points and how they are summed.", "In meV per magnetic atom, the energy along a less that along c is made of −0.159 from spin–orbit coupling in second variation with smearing, −0.001 from removing the smearing and −0.001 from the dipolar fields between the atoms (without a sample's shape). Half the change in each element's spin–orbit energy is Y +0.047, Cr −0.191, Zn −0.020, C +0.002. That splits what two elements cause together equally between them, and would add up to the first part if second order were exact.", "Orbital moments are means over a site's atoms, projected on orthogonalised (Löwdin) atomic orbitals, in second variation, and positive where parallel to the atom's spin.", "As a magnet it has no easy axis, and so no magnetic hardness.", "The dipolar part is summed over the spin density of the run without spin–orbit coupling. It leaves out each atom's field on itself, taking an atom to be all the points that lie nearest to it. With touching spheres as the atoms, it would be −0.036 meV per magnetic atom, in place of −0.001.", "In its projected form, r²SCAN sees the spin density only along the direction that is being tested, so a tilt of the spins away from that direction has no exchange field.", "The finest k-mesh has 3,456 points. The directions' energies are summed on it by tetrahedra, which have no smearing but converge more slowly with the k-mesh. The density, the spin and orbital moments and the elements' shares have a Gaussian smearing of 0.1 eV. The PAW data and the cutoff, of 528 eV, are the defaults of the DFT code."]}, "run_times": {"this_property": ["r²SCAN single point (5 atoms, 432 k-points, spin-polarised): 16 s on 4 vCPUs (Intel Xeon).", "NumPy and SciPy, dipolar sum over the spin density: 3 s on 4 vCPUs (Intel Xeon).", "r²SCAN single point with force-theorem magnetic anisotropy, continued from the converged state (5 atoms, 432 k-points, 3,456-point k-mesh for the non-self-consistent bands, spin-polarised): 1.8 min on 4 vCPUs (Intel Xeon).", "Together these used 8.5 vCPU-minutes."]}}